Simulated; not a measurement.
{"formula": "Rb2KAgF6", "space_group": "I4/m", "property": "magnetic ordering temperature, exchange couplings and magnons", "method": {"name": "r²SCAN fit to collinear orders' energies, with a classical Monte Carlo", "program": "The DFT code and UppASD 6.0.2", "known_error": "Our tests had too few crystals with such spins to give its error."}, "notes": ["The couplings are from the energies of collinear orders, with the relaxed crystal held. 14 runs were made, in cells of up to 40 atoms. The k-meshes have 12 to 36 points.", "The Curie–Weiss temperature is much rougher than an ordering temperature, and can have the wrong sign where couplings compete.", "A coupling's neighbours are the number of such pairs that an atom of its first site has, on average.", "With the same couplings, quantum spins S would have mean-field and Curie–Weiss temperatures (S + 1)/S times as large as these classical ones.", "The remaining notes are on the crystal's structure and ground state.", "r²SCAN can choose the wrong magnetic order, or give one to a crystal that really has none."], "caution": "Some of these results are doubtful; see the notes after them.", "values": {"neel_temperature_K": 4.7, "mean_field_temperature_K": 6.6, "curie_weiss_temperature_K": -6.4, "model_keeps_the_order": true, "magnon_bandwidth_meV": 1.8, "mean_spins_with_what_they_induce_μB": {"Ag": 2.0}, "chief_couplings": [{"pair": "Ag–Ag", "distance_Å": 6.33, "neighbours": 4, "spins": "half opposed", "J_meV": 0.06}, {"pair": "Ag–Ag", "distance_Å": 6.42, "neighbours": 8, "spins": "half opposed", "J_meV": -0.02}, {"pair": "Ag–Ag", "distance_Å": 8.95, "neighbours": 4, "spins": "opposed", "J_meV": -0.23}, {"pair": "Ag–Ag", "distance_Å": 9.21, "neighbours": 2, "spins": "opposed", "J_meV": -0.39}]}, "structure": {"cell": {"a": 6.327, "c": 9.206}, "sites": [["Rb", "4d", 0, 0.5, 0.25], ["K", "2a", 0, 0, 0], ["Ag", "2b", 0, 0, 0.5], ["F", "4e", 0, 0, 0.274], ["F", "8h", 0.2171, 0.3347, 0]], "relaxed_in": "r²SCAN", "starting_structure": "a calculated one, made by putting other elements into a structure from the Materials Project or the Crystallography Open Database and relaxing it with the learned potential PET-OMat"}, "ground_state": {"method": "r²SCAN", "program": "dft", "energy_above_hull_meV_per_atom": 0, "magnetic_order": "antiferromagnetic"}, "notes_on_the_results": {"notes": ["They are fitted to E = −Σ J e·e over pairs of unit vectors, so a positive J favours parallel spins. There are 4 couplings, out to 9.2 Å, which take in those of longer bonds. The fit misses the energies by 0.00 meV per spin, where those energies span 1.8 meV per spin. Divalent silver is like divalent copper, for which KCuF₃ came out over four times too warm, and it has hardly been tested here.", "All of one atom's couplings add up to: Ag +1.70 meV. In such a sum each counts as positive where it favours this order. In the model, parallel spins lie 1.7 meV per spin above this order, with the structure held.", "In the model this order is stable against every small turn, so no spiral, canting or other order lies lower.", "The order's stiffness depends on distant couplings, which stand in for all longer ones, so the Monte Carlo's figure is rough.", "The magnons are from linear spin-wave theory without anisotropy, and long waves travel at 1.6 km/s in the fastest direction and 1.1 in the slowest. But the long waves depend too much on distant couplings for that to be given as a value.", "The remaining notes are on the crystal's structure and ground state.", "Without a U, the gap in r²SCAN of a compound with moments on an open d shell can be several times too narrow."]}, "run_times": {"this_property": ["r²SCAN single point, 10 runs (spin-polarised): from 10 s to 23 s (both of those: 40 atoms, 16 k-points) on 16 vCPUs, summing to 2.5 min.", "r²SCAN single point, 4 runs (20 atoms, spin-polarised): from 21 s (36 k-points) to 29 s (30 k-points) on 4 vCPUs (Intel Xeon), summing to 97 s.", "UppASD, classical Heisenberg Monte Carlo temperature scan with the model's ground state and spin waves (2 spins and 18 couplings per cell, supercells of some thousands of spins): 41 s on 16 vCPUs (AMD EPYC).", "Together these used 57 vCPU-minutes."]}}